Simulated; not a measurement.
{"formula": "AgFe(SO4)2", "space_group": "C2/m", "property": "band gap", "method": {"name": "HSE06, without phonons or spin–orbit coupling", "program": "dft", "known_error": "In our tests on 44 magnetic insulators of 3d metals, HSE06 missed the measured gap, mostly an edge of absorption, by 0.7 eV on average, and was usually too wide."}, "notes": ["Whether the gap is direct is judged in the zone of the magnetic cell, which is twice as large as the crystal's primitive cell and folds its bands.", "Excitations within a partly filled d shell can absorb light far below this gap.", "The remaining notes are on the crystal's structure and ground state.", "r²SCAN+U can choose the wrong magnetic order, or give one to a crystal that really has none."], "values": {"band_gap_eV": 2.59, "gap_type": "direct", "least_direct_gap_eV": 2.59, "sizes_of_the_largest_moments_within_atomic_spheres_μB": {"Fe": 4.08}}, "structure": {"cell": {"a": 8.086, "b": 5.21, "c": 7.273, "beta": 90.46}, "sites": [["Ag", "2a", 0, 0, 0], ["Fe", "2c", 0, 0, 0.5], ["S", "4i", 0.3564, 0, 0.7182], ["O", "4i", 0.2369, 0, 0.563], ["O", "4i", 0.2809, 0, 0.8975], ["O", "8j", 0.0358, 0.2681, 0.302]], "relaxed_in": "r²SCAN+U (U = 2.5 eV on Fe)", "starting_structure": "a calculated one from the Materials Project"}, "ground_state": {"method": "r²SCAN+U", "program": "dft", "energy_above_hull_meV_per_atom": 1, "band_gap_eV": 1.39, "magnetic_order": "antiferromagnetic"}, "run_times": {"this_property": ["HSE06 single point with band energies (24 atoms, 30 k-points, bands at 6 k-points, spin-polarised): 58 s on 16 vCPUs (AMD EPYC)."]}}